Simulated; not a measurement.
{"material": "amorphous In₅₆Al₂₄Si₂₀ oxide", "family": "amorphous oxide semiconductors", "design": {"base": "In", "second": "Al", "second_percent": 24, "third": "Si", "third_percent": 20, "fourth": null, "fourth_percent": 0}, "nominal_atomic_percent": {"Al": 9.23, "In": 21.54, "O": 61.54, "Si": 7.69}, "method": "One cell of this glass, which learned potentials quenched from the melt and DFT then relaxed. One cell's values scatter about the glass's. Springs kept the hot anions from pairing. So fast a quench leaves more disorder than a real glass has, and the composition may really crystallise or unmix. VASP then calculated the cells in r²SCAN+rVV10 at one k-point, without spin. A cell counts as relaxed if no force is over 0.15 eV/Å. A learned potential proposes how the ions follow a strain or a field, and directions in which it slides are pinned. That can leave one cell's modulus a fifth too high. The moduli are Voigt's averages, an upper bound. Neighbours are counted within 1.32 times the cation's usual distance to its three nearest anions, and their means are over the cations. The mean bond length averages each kind of bond's median. The formation energy is from the elements' crystals and molecules, whose runs had their own cutoff and k-meshes, with no correction. The electrons' responses are plain r²SCAN's. The spectrum is of independent electrons on a finer mesh, with the empty bands raised by HSE06's shift. Tauc's line is fitted where α is 30,000 to 200,000 per cm, and no gap is given where it ends well below the cells' lowest transitions. The index is at 633 nm, from ε∞ in a finite field, with that spectrum's dispersion.", "check_against_measurements": {"summary": "Against measurements on dense films and bulk glasses of oxides and oxynitrides, this method's mean error, and its root-mean-square error in a change, were: density 1% low and 5% (45 cases); Young's modulus 18% low and 21% (29 cases); index 1% high and 3% (34 cases); dielectric constant κ 3% low and 37% (76 cases); Tauc gap 13% low and 23% (31 cases, and 1 with no value). Over amorphous materials of all sorts, they were 1% high and 2% for 50 bond lengths, and 1% high and 13% for 53 coordination numbers. No formation energy or thermal conductivity was compared.", "properties": {"density": {"bar": "met", "least_change_taken_as_resolved": "12%"}, "Young's modulus": {"bar": "missed, with an error in a change of 21% (23% among films), against a bar of 11% and 64% for predicting no change", "least_change_taken_as_resolved": "26%"}, "refractive index": {"bar": "missed, with an error in a change of 4.1% among films, against a bar of 3.5% and 19% for predicting no change", "least_change_taken_as_resolved": "7%"}, "dielectric constant κ": {"bar": "missed, with an error in a change of 37% (45% among films), against a bar of 15% and 90% for predicting no change", "least_change_taken_as_resolved": "57%"}, "mean bond length": {"bar": "missed, with an error in a change of 2.7% among films, against a bar of 2% and 22% for predicting no change", "least_change_taken_as_resolved": "4%"}, "mean coordination number": {"bar": "missed, with an error in a change of 13% (15% among films), against a bar of 10% and 69% for predicting no change", "least_change_taken_as_resolved": "17%"}}}, "atoms_in_the_cell": {"Al": 9, "In": 21, "O": 59, "Si": 7}, "density_g_per_cm3": 5.299, "youngs_modulus_gpa": 115.74, "mean_coordination": 5.162, "mean_bond_length_angstrom": 2.013, "formation_energy_ev_per_atom": -2.382, "bulk_modulus_gpa": 89.833, "shear_modulus_gpa": 45.026, "failures": [], "structure_from_the_learned_potential": {"cubic_cell_side_angstrom": 10.623, "positions_angstrom": {"Al": [[0.874, 0.588, 2.245], [2.541, 3.182, 5.072], [6.365, 4.735, 7.251], [4.37, 5.882, 5.156], [4.861, 2.855, 9.103], [6.287, 0.795, 6.984], [4.02, 8.129, 3.641], [1.218, 3.905, 2.267], [0.17, 4.971, 4.94]], "In": [[9.685, 6.497, 7.216], [5.568, 2.796, 4.523], [7.77, 7.047, 9.826], [6.657, 7.816, 6.764], [0.291, 8.398, 3.995], [4.231, 6.192, 9.438], [2.87, 1.505, 0.321], [9.298, 5.668, 2.031], [2.862, 1.255, 7.576], [0.748, 6.418, 10.264], [9.017, 9.273, 1.309], [8.614, 2.323, 5.829], [6.376, 3.938, 0.858], [1.479, 9.32, 9.329], [4.722, 9.335, 8.839], [1.995, 7.699, 6.748], [9.337, 9.854, 6.996], [8.694, 3.91, 9.328], [7.319, 10.412, 4.108], [6.884, 1.096, 0.017], [1.441, 4.164, 8.11]], "O": [[2.607, 10.407, 1.61], [7.786, 2.173, 3.804], [10.445, 6.298, 3.808], [9.04, 0.22, 5.212], [4.535, 6.281, 3.416], [8.743, 0.078, 10.293], [0.051, 0.044, 8.349], [1.562, 2.211, 1.817], [1.324, 3.932, 4.103], [3.977, 4.188, 5.23], [0.169, 8.487, 6.027], [7.972, 1.026, 7.47], [8.798, 8.614, 3.396], [4.983, 1.543, 7.9], [5.72, 6.037, 6.247], [0.409, 9.294, 2.017], [0.435, 5.047, 1.133], [5.559, 10.091, 10.579], [3.254, 7.971, 8.403], [4.952, 5.53, 0.788], [8.35, 7.042, 5.591], [9.694, 0.907, 2.365], [4.754, 8.49, 2.005], [1.377, 0.073, 3.953], [6.829, 10.418, 2.076], [7.181, 8.252, 0.842], [9.583, 7.394, 0.394], [5.851, 7.427, 8.975], [9.793, 3.588, 2.727], [3.982, 9.798, 4.165], [0.561, 7.682, 8.489], [3.372, 1.705, 4.631], [5.042, 4.489, 8.43], [1.817, 2.8, 6.631], [2.853, 4.593, 2.091], [6.705, 3.357, 6.23], [1.008, 5.751, 6.384], [2.563, 10.328, 6.294], [7.87, 2.484, 1.256], [5.376, 3.9, 2.735], [10.048, 2.392, 9.419], [2.305, 8.005, 3.003], [7.775, 5.44, 8.082], [8.429, 8.162, 7.993], [3.478, 7.364, 5.346], [2.072, 8.063, 0.318], [7.985, 5.165, 0.293], [3.072, 0.003, 9.285], [2.373, 5.457, 9.385], [6.814, 2.9, 9.485], [0.685, 0.387, 0.096], [10.321, 5.116, 8.795], [9.649, 4.07, 5.92], [4.892, 2.272, 0.229], [5.964, 9.697, 7.269], [2.925, 2.728, 9.148], [6.504, 8.369, 4.506], [7.601, 6.207, 3.079], [6.009, 0.909, 5.257]], "Si": [[10.11, 0.828, 9.703], [2.836, 0.124, 4.709], [7.821, 7.419, 4.088], [5.961, 9.216, 1.312], [2.032, 8.901, 1.689], [8.852, 2.292, 2.557], [4.311, 5.123, 2.269]]}}, "structure_relaxed_by_dft": {"cubic_cell_side_angstrom": 10.594, "positions_angstrom": {"Al": [[0.878, 0.562, 2.221], [2.531, 3.173, 5.071], [6.345, 4.72, 7.235], [4.359, 5.873, 5.151], [4.836, 2.857, 9.07], [6.273, 0.8, 6.975], [4.05, 8.111, 3.644], [1.199, 3.879, 2.259], [0.181, 4.96, 4.936]], "In": [[9.663, 6.493, 7.193], [5.55, 2.788, 4.508], [7.748, 7.036, 9.812], [6.632, 7.788, 6.77], [0.277, 8.371, 3.988], [4.21, 6.189, 9.422], [2.889, 1.504, 0.335], [9.272, 5.656, 2.016], [2.822, 1.232, 7.567], [0.749, 6.404, 10.236], [9.009, 9.275, 1.303], [8.589, 2.318, 5.813], [6.358, 3.926, 0.85], [1.478, 9.291, 9.337], [4.701, 9.318, 8.803], [1.997, 7.696, 6.729], [9.309, 9.831, 6.996], [8.669, 3.902, 9.29], [7.276, 10.366, 4.095], [6.874, 1.089, 10.558], [1.421, 4.131, 8.106]], "O": [[2.608, 10.374, 1.603], [7.765, 2.171, 3.784], [10.415, 6.277, 3.8], [8.998, 0.208, 5.205], [4.528, 6.266, 3.414], [8.727, 0.083, 10.232], [0.091, 0.077, 8.305], [1.555, 2.19, 1.808], [1.317, 3.913, 4.094], [3.956, 4.185, 5.236], [0.156, 8.463, 6.018], [7.955, 1.039, 7.481], [8.749, 8.588, 3.379], [4.954, 1.532, 7.879], [5.708, 6.02, 6.234], [0.432, 9.244, 2.016], [0.434, 5.028, 1.123], [5.542, 10.072, 10.532], [3.242, 7.95, 8.38], [4.932, 5.524, 0.782], [8.31, 7.049, 5.577], [9.657, 0.862, 2.338], [4.71, 8.463, 1.966], [1.371, 0.077, 3.944], [6.779, 10.412, 2.071], [7.168, 8.245, 0.85], [9.563, 7.384, 0.406], [5.832, 7.42, 8.959], [9.79, 3.548, 2.701], [3.999, 9.793, 4.123], [0.548, 7.682, 8.477], [3.37, 1.702, 4.628], [5.015, 4.488, 8.406], [1.791, 2.776, 6.616], [2.836, 4.579, 2.092], [6.694, 3.349, 6.21], [1.024, 5.741, 6.367], [2.573, 10.269, 6.274], [7.855, 2.464, 1.223], [5.36, 3.886, 2.725], [10.058, 2.41, 9.395], [2.317, 7.972, 3.036], [7.746, 5.444, 8.059], [8.407, 8.151, 7.989], [3.501, 7.372, 5.35], [2.11, 8.012, 0.33], [7.962, 5.152, 0.29], [3.062, 0.005, 9.279], [2.362, 5.44, 9.348], [6.797, 2.896, 9.423], [0.673, 0.366, 0.11], [10.285, 5.112, 8.769], [9.627, 4.067, 5.924], [4.888, 2.276, 0.224], [5.954, 9.675, 7.24], [2.909, 2.72, 9.129], [6.427, 8.32, 4.462], [7.569, 6.154, 3.075], [5.996, 0.912, 5.251]], "Si": [[10.101, 0.837, 9.663], [2.839, 0.12, 4.691], [7.768, 7.389, 4.067], [5.933, 9.202, 1.299], [2.07, 8.851, 1.705], [8.827, 2.265, 2.533], [4.295, 5.113, 2.263]]}}, "run_times": ["melt and quench on the learned potential PET-MAD-S 1.6 (with VASP's single points, to correct its pressure), 6 runs (96 to 99 atoms): 2,332 to 4,196 s each on 16 vCPUs (AMD EPYC, Intel Xeon).", "r²SCAN+rVV10 relaxation in VASP, 6 runs (96 to 99 atoms): 728 to 4,050 s each on 16 vCPUs (AMD EPYC, Intel Xeon).", "r²SCAN response to a field in VASP, 4 runs (96 to 99 atoms): 1,357 to 3,162 s each on 16 vCPUs (AMD EPYC, Intel Xeon).", "r²SCAN+rVV10 force constants in VASP, 4 runs (96 to 99 atoms): 446 to 1,304 s each on 16 vCPUs (AMD EPYC).", "r²SCAN+rVV10 elastic constants in VASP, 6 runs (96 to 99 atoms): 1,106 to 1,708 s each on 16 vCPUs (AMD EPYC, Intel Xeon).", "HSE06 levels in VASP, 4 runs (96 to 99 atoms): 187 to 370 s each on 16 vCPUs (AMD EPYC).", "r²SCAN optical spectrum in VASP, 4 runs (96 to 99 atoms): 856 to 1,645 s each on 16 vCPUs (AMD EPYC, Intel Xeon)."]}